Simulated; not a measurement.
{"formula": "BiTeO4F", "space_group": "C2/m", "property": "phonon spectrum", "method": {"name": "harmonic phonons by finite displacements in r²SCAN", "program": "Our DFT code for the forces and phonopy 4.13 for the interpolation, with our own scripts for the force constants and sums", "known_error": "In our tests of r²SCAN, 11 of 136 crystals with a measured structure had an imaginary mode, and in 7 crystals whose lowest mode was at 20i to 73i cm⁻¹, VASP's lay within 9 cm⁻¹ of it."}, "notes": ["The LO–TO splitting is from Born charges and ε∞ found by perturbation theory in our DFT code with r²SCAN.", "The optical frequencies at Γ are without the shift of the longitudinal modes.", "The zone's boundary is listed only where a wave doubles the cell.", "A negative frequency is an imaginary one.", "Wavevectors q are in the reciprocal axes of the conventional cell.", "The vibrations are calculated without spin–orbit coupling, which can shift them with such heavy atoms.", "The remaining notes are on the crystal's structure and ground state.", "With spin–orbit coupling a gap in r²SCAN is usually too narrow, so it needn't be nearer the real one than the gap without."], "caution": "Some of these results are doubtful; see the notes after them.", "values": {"has_imaginary_modes": true, "most_imaginary_frequency_cm-1": -15, "most_imaginary_at": "q = (1/2, 0, −1/4)", "highest_frequency_cm-1": 871, "optical_frequencies_at_gamma_cm-1": [21, 43, 48, 57, 58, 95, 96, 105, 105, 109, 111, 136, 139, 155, 160, 169, 182, 214, 216, 233, 265, 270, 274, 283, 298, 299, 307, 308, 350, 373, 377, 721, 727, 781, 788, 798, 806, 818, 827], "highest_longitudinal_frequency_at_gamma_cm-1": 871, "frequencies_at_zone_boundary_cm-1": {"q = (0, 0, 1/2)": [-12, 35, 35, 42, 51, 55, 60, 75, 92, 94, 100, 108, 110, 120, 133, 144, 144, 155, 185, 187, 207, 254, 259, 263, 265, 275, 276, 280, 296, 326, 334, 337, 370, 402, 722, 727, 786, 798, 798, 816, 819, 864], "q = (1, 0, 0)": [18, 32, 39, 46, 55, 60, 82, 83, 84, 86, 88, 97, 111, 113, 128, 142, 148, 164, 185, 196, 202, 222, 240, 247, 268, 277, 294, 298, 302, 316, 322, 358, 371, 376, 720, 730, 784, 798, 801, 807, 826, 850], "q = (1, 0, 1/2)": [20, 42, 49, 50, 65, 67, 70, 91, 95, 97, 101, 105, 106, 121, 129, 139, 146, 162, 183, 195, 214, 219, 246, 258, 264, 275, 286, 286, 303, 313, 324, 358, 372, 374, 721, 729, 780, 802, 804, 807, 835, 848], "q = (1/2, 1/2, 0)": [29, 41, 47, 58, 66, 70, 75, 76, 86, 89, 101, 102, 124, 126, 146, 150, 158, 185, 191, 200, 220, 222, 234, 245, 276, 280, 285, 290, 312, 318, 325, 349, 376, 386, 763, 771, 778, 792, 799, 800, 821, 852], "q = (1/2, 1/2, 1/2)": [35, 46, 48, 57, 63, 72, 73, 84, 90, 92, 101, 107, 112, 135, 140, 150, 160, 182, 189, 199, 216, 233, 250, 257, 266, 271, 278, 285, 296, 320, 334, 354, 370, 372, 760, 762, 780, 794, 804, 810, 835, 836]}, "dispersion_cm-1": {"(ζ, 0, 0)": {"ζ = 0": [0, 0, 0, 21, 43, 48, 57, 58, 96, 99, 105, 105, 111, 136, 139, 144, 155, 160, 169, 182, 214, 229, 233, 270, 273, 274, 283, 299, 306, 308, 348, 350, 373, 419, 721, 727, 786, 787, 799, 806, 818, 867], "ζ = 1/3*": [-12, 27, 31, 44, 47, 52, 60, 63, 92, 94, 102, 106, 107, 115, 139, 148, 151, 160, 178, 185, 210, 224, 236, 265, 270, 281, 286, 293, 306, 317, 347, 348, 374, 406, 720, 728, 786, 789, 800, 807, 820, 864], "ζ = 1/2*": [-9, 36, 36, 45, 58, 60, 68, 69, 83, 91, 96, 100, 109, 115, 140, 142, 148, 159, 183, 188, 207, 221, 237, 260, 269, 285, 289, 291, 305, 320, 343, 350, 375, 394, 719, 728, 786, 791, 800, 807, 822, 860], "ζ = 1": [18, 32, 39, 46, 55, 60, 82, 83, 84, 86, 88, 97, 111, 113, 128, 142, 148, 164, 185, 196, 202, 222, 240, 247, 268, 277, 294, 298, 302, 316, 322, 358, 371, 376, 720, 730, 784, 798, 801, 807, 826, 850]}, "(0, ζ, 0)": {"ζ = 0": [0, 0, 0, 21, 43, 48, 57, 58, 95, 96, 105, 109, 111, 117, 139, 153, 159, 169, 182, 189, 216, 233, 250, 265, 274, 283, 294, 298, 299, 307, 308, 350, 373, 377, 727, 781, 787, 798, 806, 814, 818, 827], "ζ = 1/4*": [-21, 14, 44, 44, 50, 53, 60, 72, 93, 95, 104, 106, 119, 121, 138, 159, 160, 175, 186, 190, 217, 232, 246, 257, 273, 283, 288, 299, 305, 307, 313, 353, 373, 376, 744, 778, 784, 797, 799, 817, 824, 831], "ζ = 1/2*": [7, 24, 44, 59, 62, 66, 71, 87, 88, 90, 101, 106, 119, 132, 135, 154, 162, 183, 187, 203, 214, 229, 239, 243, 274, 281, 283, 299, 307, 312, 319, 358, 375, 375, 761, 771, 772, 798, 799, 814, 825, 839], "ζ = 1": [18, 32, 39, 46, 55, 60, 82, 83, 84, 86, 88, 97, 111, 113, 128, 142, 148, 164, 185, 196, 202, 222, 240, 247, 268, 277, 294, 298, 302, 316, 322, 358, 371, 376, 720, 730, 784, 798, 801, 807, 826, 850]}, "(0, 0, ζ)": {"ζ = 0": [0, 0, 0, 21, 43, 48, 57, 58, 96, 96, 105, 105, 111, 136, 139, 144, 155, 161, 169, 182, 214, 233, 235, 270, 274, 283, 284, 299, 307, 308, 316, 350, 373, 410, 721, 727, 787, 788, 806, 817, 818, 865], "ζ = 1/4*": [-13, 23, 35, 40, 47, 47, 57, 60, 90, 97, 101, 109, 114, 123, 135, 149, 149, 156, 177, 185, 209, 243, 244, 268, 275, 279, 280, 286, 299, 319, 326, 345, 372, 406, 721, 727, 786, 792, 804, 816, 818, 864], "ζ = 7/24*": [-13, 26, 36, 40, 48, 53, 57, 61, 90, 96, 101, 109, 115, 120, 135, 148, 148, 155, 179, 185, 208, 246, 247, 268, 275, 276, 279, 284, 297, 321, 328, 343, 371, 405, 721, 727, 786, 793, 803, 816, 818, 864], "ζ = 1/2": [-12, 35, 35, 42, 51, 55, 60, 75, 92, 94, 100, 108, 110, 120, 133, 144, 144, 155, 185, 187, 207, 254, 259, 263, 265, 275, 276, 280, 296, 326, 334, 337, 370, 402, 722, 727, 786, 798, 798, 816, 819, 864]}}, "density_of_states": {"bin_width_cm-1": 50, "percent_of_modes": [8, 17, 12, 9, 8, 12, 7, 7, 0, 0, 0, 0, 0, 0, 3, 7, 8, 1], "percent_imaginary": 0.3}, "mean_frequency_cm-1": null, "zero_point_energy_meV_per_atom": null, "vibrational_entropy_J_per_K_mol_atoms": null, "isochoric_heat_capacity_J_per_K_mol_atoms": null}, "structure": {"cell": {"a": 9.622, "b": 7.41, "c": 7.114, "beta": 106.3}, "sites": [["Bi", "4i", 0.2, 0, 0.1308], ["Te", "4i", 0.3516, 0, 0.7062], ["O", "4i", 0.2223, 0, 0.4648], ["O", "4i", 0.4599, 0, 0.2865], ["O", "8j", 0.1889, 0.3136, 0.1485], ["F", "4i", 0.0209, 0, 0.8316]], "relaxed_in": "r²SCAN", "starting_structure": "a calculated one from the Alexandria database"}, "ground_state": {"method": "r²SCAN", "program": "our DFT code", "energy_above_hull_meV_per_atom": 138, "magnetic_order": "none"}, "notes_on_the_results": {"notes": ["The force constants are from frozen waves at 6 distinct wavevectors, on a superlattice that is at least 12 Å across. One more wave was calculated, where the interpolation was imaginary.", "There are imaginary modes at 2 of the 7 wavevectors that were calculated. The lowest calculated mode is 15i cm⁻¹ at q = (1/2, 0, −1/4). It has 41% of its kinetic energy on Te, 41% on O and 17% on Bi, and moves the atoms mostly along b. O moves furthest. So the crystal would probably distort at 0 K, unless zero-point motion prevents it. Heat can make such a structure stable, which harmonic phonons can't show. The interpolation between the waves goes down to 26i cm⁻¹, which may be its own error.", "At q = (1/2, 0, −1/4) it gave 25i, and a frozen wave 15i.", "The sums over the modes don't count as values, since they need every mode to be real. With every imaginary mode, which is 0.3% of all, taken as a real one of the same size, the sums over the zone give a mean frequency of 298 cm⁻¹, a zero-point energy of 55.4 meV per atom, and at 298 K an entropy of 28.8 and a heat capacity of 20.2 J/(K·mol of atoms). The lowest gap in the spectrum runs from 427 to 719 cm⁻¹.", "The dispersion's lines are in the reciprocal axes of the conventional cell, and run from Γ up to the wave that doubles the primitive cell. A point with * is interpolated, which is least sure for the lowest branches, and can make a real mode imaginary. At ζ = 0 the longitudinal modes have their shift for that direction. A mode with * that lies below the lowest calculated one may be the interpolation's own error. Here the interpolation may well make the lowest modes too soft.", "The remaining notes are on the crystal's structure and ground state.", "Without spin–orbit coupling, a wide gap in r²SCAN of an oxide of Bi is typically within about 10% of the measured edge of absorption."]}, "run_times": {"this_property": ["Our DFT code, r²SCAN single point, 28 runs (14 atoms): from 18 s to 38 s (both of those: 72 k-points) on 4 vCPUs (Intel Xeon), summing to 14 min.", "Our DFT code, r²SCAN single point, 94 runs: from 8 s (28 atoms, 36 k-points) to 2.3 min (56 atoms, 25 k-points) on 16 vCPUs, summing to 46 min.", "Our DFT code, r²SCAN DFPT permittivity and Born charges with their ground state (14 atoms, 75 k-points, further k-points of its own for the field's response): 15 s on 16 vCPUs (AMD EPYC).", "phonopy, phonon spectrum and thermal properties from given force constants (14 atoms): 8 s on 4 vCPUs (Intel Xeon).", "phonopy, phonon density of states from given force constants (14 atoms): 3 s on 4 vCPUs (Intel Xeon).", "phonopy, phonon dispersion from given force constants (14 atoms): 3 s on 4 vCPUs (Intel Xeon).", "Together these used 13 vCPU-hours."]}}